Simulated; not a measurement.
{"formula": "KB6", "space_group": "Pm-3m", "property": "relaxed structure and ground state", "method": {"name": "BEEF-vdW", "program": "VASP 6.6.1", "in_general": "The crystal is relaxed with density functional theory in VASP, a plane-wave PAW code, using BEEF-vdW, a nonlocal van der Waals functional that was trained on molecules, solids and surfaces, with spin. DFT starts from a learned potential's guess (PET-MAD or PET-OMat) where that lies near the starting structure, and from the starting structure too where the guess goes far. A few collinear magnetic orders are tried wherever a moment survives, and the relaxation keeps the starting symmetry unless such an order lowers it. All this is at 0 K, for perfectly ordered crystals, without zero-point energy, spin–orbit coupling or a Hubbard U. VASP gives the energies, forces and stresses, and our own optimiser moves the atoms and the cell, with the stress corrected for the finite cutoff."}, "structure": {"cell": {"a": 4.228}, "sites": [["K", "1a", 0, 0, 0], ["B", "6f", 0.1988, 0.5, 0.5]], "relaxed_in": "BEEF-vdW", "starting_structure": "a calculated one from the Materials Project", "before_relaxation": {"space_group": "Pm-3m", "cell": {"a": 4.212}, "sites": [["K", "1a", 0, 0, 0], ["B", "6f", 0.1989, 0.5, 0.5]]}}, "values": {"volume_Å3_per_atom": 10.8, "density_g_per_cm3": 2.28, "formation_energy_eV_per_atom": -0.044, "band_gap_eV": 0.0, "magnetic_order": "none"}, "notes_on_the_results": {"notes": ["Relaxed KB₆: space group Pm-3m, 7 atoms in the primitive cell, 10.80 Å³ per atom, 2.28 g/cm³", "Neighbours: K has 24 B at 3.11 Å. B has 5 B (1 at 1.68 and 4 at 1.80 Å) and 4 K at 3.11 Å.", "Formation energy: −0.044 eV per atom, from bcc K (space group Im-3m) and α-rhombohedral B (space group R-3m).", "Magnetism: no moments survive from a start with parallel spins.", "Band gap (BEEF-vdW): none, so it is a metal. The density of states at the Fermi level, averaged over about 0.1 eV, is 0.18 per eV per atom."]}, "run_times": {"this_calculation": ["VASP, BEEF-vdW single point, 2 runs (7 atoms): 18 s (54 k-points, spin-polarised, light settings) and 26 s (686 k-points) on 16 vCPUs (AMD EPYC).", "The learned potential PET-OMat, finite-difference Hessian to precondition DFT's relaxation (7 atoms): 14 s on 4 vCPUs (Intel Xeon).", "VASP, BEEF-vdW relaxation (7 atoms, 256 k-points, 3 steps): 35 s on 16 vCPUs (AMD EPYC).", "VASP, BEEF-vdW single point with band energies (7 atoms, 686 k-points, bands at 68 k-points): 34 s on 16 vCPUs (AMD EPYC).", "Together these used 31 vCPU-minutes."]}}